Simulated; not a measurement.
{"formula": "C15H14BrNO", "space_group": "C2", "property": "electric field gradients and quadrupole couplings", "method": {"name": "r²SCAN+rVV10", "program": "dft", "known_error": "In our tests on 74 crystals, 83 quadrupole couplings of various elements lay typically 10% from the measured ones, and within 25% four times in five, though small ones can be far off."}, "notes": ["The gradients are for atoms at rest. Vzz is the tensor's principal value of largest size. A coupling is the size of eQVzz/h, for the isotope's tabulated quadrupole moment Q (Stone, IAEA, INDC(NDS)-0833, 2021). A site's number counts its element's sites in the structure's order.", "Our tests had no ²H, and no ¹⁴N in a molecule. Where water or a CH₃, NH₃ or NH₄ group turns, a measured coupling is an average, and can be far smaller.", "The remaining notes are on the crystal's structure and ground state.", "In a crystal of molecules, the gap in r²SCAN+rVV10 was typically 35 to 45% narrower than by G₀W₀ in our tests."], "caution": "Some of these results are doubtful; see the notes after them.", "structure": {"cell": {"a": 20.922, "b": 5.643, "c": 14.128, "beta": 130.39}, "sites": [["C", "4c", 0.0517, 0, 0.2272], ["C", "4c", 0.0977, 0.8669, 0.4335], ["C", "4c", 0.0981, 0.8303, 0.3364], ["C", "4c", 0.0964, 0.9744, 0.9285], ["C", "4c", 0.1012, 0.0705, 0.187], ["C", "4c", 0.1351, 0.7036, 0.5301], ["C", "4c", 0.1375, 0.6285, 0.3381], ["C", "4c", 0.1745, 0.5036, 0.5314], ["C", "4c", 0.1688, 0.6348, 0.0748], ["C", "4c", 0.1727, 0.8567, 0.0316], ["C", "4c", 0.1761, 0.4676, 0.4355], ["C", "4c", 0.177, 0.3557, 0.8074], ["C", "4c", 0.1802, 0.1375, 0.7644], ["C", "4c", 0.2431, 0.5279, 0.1769], ["C", "4c", 0.2507, 0.9644, 0.0912], ["H", "4c", 0.0356, 0.1594, 0.2525], ["H", "4c", 0.0506, 0.6407, 0.9519], ["H", "4c", 0.0669, 0.0234, 0.4324], ["H", "4c", 0.067, 0.2024, 0.1131], ["H", "4c", 0.1022, 0.1451, 0.8978], ["H", "4c", 0.132, 0.7291, 0.603], ["H", "4c", 0.1117, 0.9164, 0.1521], ["H", "4c", 0.1374, 0.5957, 0.2622], ["H", "4c", 0.1227, 0.0549, 0.6849], ["H", "4c", 0.1621, 0.1435, 0.2652], ["H", "4c", 0.2036, 0.3758, 0.6063], ["H", "4c", 0.2075, 0.3128, 0.4374], ["H", "4c", 0.2394, 0.3594, 0.2098], ["H", "4c", 0.2533, 0.1338, 0.0576], ["O", "4c", 0.0956, 0.5285, 0.0214], ["N", "4c", 0.0248, 0.8807, 0.8769], ["Br", "4c", 0.0715, 0.5076, 0.7231]], "relaxed_in": "r²SCAN+rVV10", "starting_structure": "a measured one from the Crystallography Open Database"}, "values": {"sites": {"C1": {"Vzz_1e21_V_per_m2": 2.32, "asymmetry": 0.47}, "C2": {"Vzz_1e21_V_per_m2": 2.77, "asymmetry": 0.2}, "C3": {"Vzz_1e21_V_per_m2": 2.81, "asymmetry": 0.37}, "C4": {"Vzz_1e21_V_per_m2": 3.49, "asymmetry": 0.11}, "C5": {"Vzz_1e21_V_per_m2": 0.91, "asymmetry": 0.31}, "C6": {"Vzz_1e21_V_per_m2": 2.98, "asymmetry": 0.16}, "C7": {"Vzz_1e21_V_per_m2": 2.81, "asymmetry": 0.14}, "C8": {"Vzz_1e21_V_per_m2": 2.96, "asymmetry": 0.14}, "C9": {"Vzz_1e21_V_per_m2": -3.24, "asymmetry": 0.37}, "C10": {"Vzz_1e21_V_per_m2": 1.61, "asymmetry": 0.24}, "C11": {"Vzz_1e21_V_per_m2": 3.17, "asymmetry": 0.05}, "C12": {"Vzz_1e21_V_per_m2": 2.98, "asymmetry": 0.99}, "C13": {"Vzz_1e21_V_per_m2": 2.83, "asymmetry": 0.18}, "C14": {"Vzz_1e21_V_per_m2": 2.08, "asymmetry": 0.13}, "C15": {"Vzz_1e21_V_per_m2": 2.74, "asymmetry": 0.08}, "H1": {"Vzz_1e21_V_per_m2": 2.55, "asymmetry": 0.03, "isotope": "2H", "quadrupole_coupling_size_MHz": 0.176, "highest_NQR_line_MHz": 0.134}, "H2": {"Vzz_1e21_V_per_m2": 1.89, "asymmetry": 0.29, "isotope": "2H", "quadrupole_coupling_size_MHz": 0.13, "highest_NQR_line_MHz": 0.107}, "H3": {"Vzz_1e21_V_per_m2": 2.84, "asymmetry": 0.07, "isotope": "2H", "quadrupole_coupling_size_MHz": 0.196, "highest_NQR_line_MHz": 0.151}, "H4": {"Vzz_1e21_V_per_m2": 2.77, "asymmetry": 0.02, "isotope": "2H", "quadrupole_coupling_size_MHz": 0.192, "highest_NQR_line_MHz": 0.145}, "H5": {"Vzz_1e21_V_per_m2": 2.62, "asymmetry": 0.07, "isotope": "2H", "quadrupole_coupling_size_MHz": 0.181, "highest_NQR_line_MHz": 0.139}, "H6": {"Vzz_1e21_V_per_m2": 2.91, "asymmetry": 0.06, "isotope": "2H", "quadrupole_coupling_size_MHz": 0.201, "highest_NQR_line_MHz": 0.154}, "H7": {"Vzz_1e21_V_per_m2": 2.85, "asymmetry": 0.03, "isotope": "2H", "quadrupole_coupling_size_MHz": 0.197, "highest_NQR_line_MHz": 0.149}, "H8": {"Vzz_1e21_V_per_m2": 2.85, "asymmetry": 0.07, "isotope": "2H", "quadrupole_coupling_size_MHz": 0.197, "highest_NQR_line_MHz": 0.151}, "H9": {"Vzz_1e21_V_per_m2": 2.89, "asymmetry": 0.07, "isotope": "2H", "quadrupole_coupling_size_MHz": 0.199, "highest_NQR_line_MHz": 0.153}, "H10": {"Vzz_1e21_V_per_m2": 2.83, "asymmetry": 0.03, "isotope": "2H", "quadrupole_coupling_size_MHz": 0.195, "highest_NQR_line_MHz": 0.148}, "H11": {"Vzz_1e21_V_per_m2": 2.87, "asymmetry": 0.06, "isotope": "2H", "quadrupole_coupling_size_MHz": 0.198, "highest_NQR_line_MHz": 0.151}, "H12": {"Vzz_1e21_V_per_m2": 2.86, "asymmetry": 0.06, "isotope": "2H", "quadrupole_coupling_size_MHz": 0.198, "highest_NQR_line_MHz": 0.151}, "H13": {"Vzz_1e21_V_per_m2": 2.88, "asymmetry": 0.07, "isotope": "2H", "quadrupole_coupling_size_MHz": 0.199, "highest_NQR_line_MHz": 0.153}, "H14": {"Vzz_1e21_V_per_m2": 2.82, "asymmetry": 0.07, "isotope": "2H", "quadrupole_coupling_size_MHz": 0.195, "highest_NQR_line_MHz": 0.149}, "O": {"Vzz_1e21_V_per_m2": 13.3, "asymmetry": 0.33, "isotope": "17O", "quadrupole_coupling_size_MHz": 8.23, "highest_NQR_line_MHz": 2.42}, "N": {"Vzz_1e21_V_per_m2": -7.42, "asymmetry": 0.15, "isotope": "14N", "quadrupole_coupling_size_MHz": 3.67, "highest_NQR_line_MHz": 2.89}, "Br": {"Vzz_1e21_V_per_m2": 74.9, "asymmetry": 0.09, "Vzz_axis": "towards a neighbouring C", "isotope": "79Br", "quadrupole_coupling_size_MHz": 559, "highest_NQR_line_MHz": 280}}}, "ground_state": {"method": "r²SCAN+rVV10", "program": "dft", "energy_above_hull_meV_per_atom": 219, "magnetic_order": "none"}, "notes_on_the_results": {"notes": ["Among the atoms of Br, Vzz lies along 2 different directions.", "By Löwdin's projections, Br's p orbital along the axis of Vzz holds 1.19 electrons, and the two across it 1.95 each on average. These counts move charge from anions to cations, so they compare only between sites with like neighbours, and to about 0.03 electron. In our tests such counts followed large changes of a gradient, but not always those of about 10%.", "Where the asymmetry is near 1, Vzz's sign and axis say little.", "The remaining notes are on the crystal's structure and ground state.", "Its volume ends 8% smaller than in the measured structure from which it began. The calculation leaves out thermal and zero-point expansion."]}, "run_times": {"this_property": ["r²SCAN+rVV10 single point with electric field gradients (64 atoms, 81 k-points): 17 s on 16 vCPUs (AMD EPYC).", "r²SCAN+rVV10 single point (64 atoms, 81 k-points): 25 s on 16 vCPUs (AMD EPYC).", "Together these used 11 vCPU-minutes."]}}